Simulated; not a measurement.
{"formula": "C7H5ClO2Os", "space_group": "P2_1/c", "property": "electric field gradients and quadrupole couplings", "method": {"name": "r²SCAN+rVV10", "program": "dft", "known_error": "These runs use's own PAW data, which differ from the ground state's."}, "notes": ["The gradients are for atoms at rest. Vzz is the tensor's principal value of largest size. A coupling is the size of eQVzz/h, for the isotope's tabulated quadrupole moment Q (Stone, IAEA, INDC(NDS)-0833, 2021). A site's number counts its element's sites in the structure's order.", "Spin–orbit coupling is left out, which can move the gradients at and beside Os. In our tests it moved some heavy elements' by next to nothing, and Bi's in Bi₂Se₃ by over half.", "We haven't compared a gradient at Os with measurement, so the known error doesn't cover it.", "Our tests had no ²H. Where water or a CH₃, NH₃ or NH₄ group turns, a measured coupling is an average, and can be far smaller.", "The remaining notes are on the crystal's structure and ground state.", "In a crystal of molecules, the gap in r²SCAN+rVV10 was typically 35 to 45% narrower than by G₀W₀ in our tests."], "caution": "Some of these results are doubtful; see the notes after them.", "structure": {"cell": {"a": 6.429, "b": 10.332, "c": 11.885, "beta": 97.46}, "sites": [["Os", "4e", 0.0592, 0.2415, 0.4171], ["H", "4e", 0.1224, 0.6836, 0.3803], ["H", "4e", 0.1897, 0.5248, 0.5623], ["H", "4e", 0.21, 0.5715, 0.9533], ["H", "4e", 0.3143, 0.6698, 0.7464], ["H", "4e", 0.3155, 0.5807, 0.18], ["C", "4e", 0.1721, 0.713, 0.4668], ["C", "4e", 0.2064, 0.6288, 0.5629], ["C", "4e", 0.2188, 0.6569, 0.0062], ["C", "4e", 0.2281, 0.1271, 0.8707], ["C", "4e", 0.2714, 0.706, 0.6616], ["C", "4e", 0.2787, 0.6629, 0.125], ["C", "4e", 0.2667, 0.1918, 0.5336], ["O", "4e", 0.3263, 0.0402, 0.847], ["O", "4e", 0.382, 0.1615, 0.6116], ["Cl", "4e", 0.1711, 0.0884, 0.2838]], "relaxed_in": "r²SCAN+rVV10", "starting_structure": "a measured one from the Crystallography Open Database"}, "values": {"sites": {"Os": {"Vzz_1e21_V_per_m2": 24.4, "asymmetry": 0.94, "Vzz_axis": "at 74° to its shortest bond (to C)", "isotope": "189Os", "quadrupole_coupling_size_MHz": 507, "highest_NQR_line_MHz": 289}, "H1": {"Vzz_1e21_V_per_m2": 2.71, "asymmetry": 0.05, "isotope": "2H", "quadrupole_coupling_size_MHz": 0.187, "highest_NQR_line_MHz": 0.143}, "H2": {"Vzz_1e21_V_per_m2": 2.77, "asymmetry": 0.03, "isotope": "2H", "quadrupole_coupling_size_MHz": 0.191, "highest_NQR_line_MHz": 0.145}, "H3": {"Vzz_1e21_V_per_m2": 2.68, "asymmetry": 0.06, "isotope": "2H", "quadrupole_coupling_size_MHz": 0.185, "highest_NQR_line_MHz": 0.142}, "H4": {"Vzz_1e21_V_per_m2": 2.83, "asymmetry": 0.06, "isotope": "2H", "quadrupole_coupling_size_MHz": 0.195, "highest_NQR_line_MHz": 0.149}, "H5": {"Vzz_1e21_V_per_m2": 2.74, "asymmetry": 0.04, "isotope": "2H", "quadrupole_coupling_size_MHz": 0.189, "highest_NQR_line_MHz": 0.144}, "C1": {"Vzz_1e21_V_per_m2": 3.36, "asymmetry": 0.39}, "C2": {"Vzz_1e21_V_per_m2": 3.5, "asymmetry": 0.29}, "C3": {"Vzz_1e21_V_per_m2": 2.91, "asymmetry": 0.44}, "C4": {"Vzz_1e21_V_per_m2": -6.25, "asymmetry": 0.16}, "C5": {"Vzz_1e21_V_per_m2": 2.54, "asymmetry": 0.48}, "C6": {"Vzz_1e21_V_per_m2": 4.15, "asymmetry": 0.29}, "C7": {"Vzz_1e21_V_per_m2": -6.25, "asymmetry": 0.15}, "O1": {"Vzz_1e21_V_per_m2": -1.15, "asymmetry": 0.8, "isotope": "17O", "quadrupole_coupling_size_MHz": 0.712, "highest_NQR_line_MHz": 0.195}, "O2": {"Vzz_1e21_V_per_m2": 1.26, "asymmetry": 0.81, "isotope": "17O", "quadrupole_coupling_size_MHz": 0.782, "highest_NQR_line_MHz": 0.214}, "Cl": {"Vzz_1e21_V_per_m2": 22.8, "asymmetry": 0.04, "isotope": "35Cl", "quadrupole_coupling_size_MHz": 45.1, "highest_NQR_line_MHz": 22.5}}}, "ground_state": {"method": "r²SCAN+rVV10", "program": "dft", "energy_above_hull_meV_per_atom": 252, "magnetic_order": "none"}, "notes_on_the_results": {"notes": ["By Löwdin's projections in the DFT code, Os's d orbitals hold 6.69 electrons, and dxy + dx²−y² − (dxz + dyz)/2 − dz² is +0.14, with z along the axis of Vzz. These counts move charge from anions to cations, so they compare only between sites with like neighbours, and to about 0.03 electron. A positive imbalance makes Vzz more positive, but uneven p orbitals, which aren't counted, often outweigh it.", "Where the asymmetry is near 1, Vzz's sign and axis say little."]}, "run_times": {"this_property": ["r²SCAN+rVV10 single point with electric field gradients (64 atoms, 54 k-points): 97 s on 4 vCPUs (Intel Xeon).", "r²SCAN+rVV10 single point (64 atoms, 54 k-points): 46 s on 16 vCPUs (Intel Xeon).", "Together these used 19 vCPU-minutes."]}}